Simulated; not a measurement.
{"conductor": "Au (fcc)", "space_group": "Fm-3m (225)", "shape": "a free-standing (100) film", "atoms_in_the_bare_cut's_repeat": "Au3", "nominal_thickness_nm_at_r²SCAN's_lattice": 0.62, "series": ["The (100) films of Au (fcc)", "Conductors' bare films of about 0.7 nm in thickness"], "about": "The ballistic conductance counts the channels that are open along the current, with the atoms at rest. It's the most that this perfect periodic structure could pass, with ideal contacts, and isn't a resistivity: a real line conducts far less once it's longer than a mean free path, and roughness can scatter its surface's states most.", "method": "Plane-wave PAW DFT in VASP, in r²SCAN, PBEsol, RPBE and PBEsol+SOC, at 450 eV, with the datasets Au, about 15 Å of vacuum and no dipole correction. The structure is r²SCAN's, and in PBEsol and RPBE it's scaled evenly to that method's own bulk volume, without being relaxed again. PBEsol+SOC adds spin–orbit coupling to PBEsol's converged potential, without further self-consistency. The self-consistent run, which gives the work function, has a Gaussian smearing of 0.06 eV, and k-points that span 96 Å or more. In its fixed potential we took the bands and their slopes at 313 k-points in r²SCAN, on a mesh that is 2 times as fine near the Fermi level. Our own script then continued each level linearly across its cell of that mesh, found the chemical potential at 300 K, and averaged the number of open channels over the electrons' energies. The bulk's values are calculated likewise, along the same direction. The nominal thickness is that of a layer that holds the conductor's atoms at the bulk's mean volume for an atom. The excess energy is at 0 K, over as much of the bulk crystal as its atoms make. 1 fΩ m² is 10⁻¹⁵ Ω m², and one quantum is 77.5 µS.", "structure_found_by": "It's a flat cut through the crystal. It keeps r²SCAN's bulk lattice along its plane, in the shortest repeat. PBEsol relaxed all its atoms, both as cut and from a shaken start with no symmetry. The shaken one ended no lower, to within 4 meV, so r²SCAN then relaxed the other. Longer repeats and other packings weren't searched, so it needn't be the lowest form, and a real film might reconstruct or break up. r²SCAN's relaxation has 0.1 eV of smearing, and k-points that span 40 Å or more. With those it also tried a start with parallel moments and one with mixed signs. No moment of 0.1 μB stayed that lowers the cell by 3 meV, so the final runs start with no spin.", "tests": "Our sums gave free electrons' exact conductance within 1% in one, two and three dimensions, but they can miscount at a node or a small gap, usually upwards, unless the mesh there is very fine. Several metals' bulk conductances are within about 1% of those that a second code, our DFT code, gave by another method, and CoSi's and CuAl2's within 3%. A finer mesh moved most tested bulks' by at most about 1%. In seven films, of Cu, Ru, Mo, NiAl, MoP, CoSi and NbAs, a cutoff of 600 eV, 5 Å more vacuum, denser k-points or a finer mesh for the bands moved r²SCAN's conductance by at most 1.1%, its excess energy by 0.4% and its work function by 0.03 eV (0.7%). ", "lab_check": "The conductance hasn't been checked against measurements. The work functions missed our check, on 24 clean faces of ten elements, in films of 1.5 nm or more, against Derry, Kern and Worth's recommended values (as arXiv:1902.07811 quotes them). On average r²SCAN's were 0.28 eV (5.9%) off, PBEsol's 0.20 eV (4.2%) and RPBE's 0.41 eV (8.7%), mostly too low, where our mark was 5%. Their changes between faces were 38 to 43% off, against a mark of 35%, though about 89% had the right sign.", "results": {"r²SCAN": {"ballistic_conductance_along": {"[011]": {"in_quanta_of_2e2_over_h_per_nm_of_width": 7.68, "per_area_of_the_cross_section_per_fOhm_m2": 0.961, "the_bulk's_per_fOhm_m2": 0.902, "over_the_bulk's": 1.06, "quanta_with_the_chemical_potential_shifted_by_eV": {"-0.2": 7.35, "-0.1": 7.53, "+0.1": 7.77, "+0.2": 7.98}, "conductivity_over_the_bulk's_if_all_states_had_one_lifetime": 1.1}, "[001]": {"in_quanta_of_2e2_over_h_per_nm_of_width": 7.77, "per_area_of_the_cross_section_per_fOhm_m2": 0.972, "the_bulk's_per_fOhm_m2": 0.867, "over_the_bulk's": 1.12, "quanta_with_the_chemical_potential_shifted_by_eV": {"-0.2": 7.44, "-0.1": 7.62, "+0.1": 7.84, "+0.2": 8.07}, "conductivity_over_the_bulk's_if_all_states_had_one_lifetime": 1.1}}, "density_of_states_at_the_chemical_potential_per_eV_and_atom_of_the_conductor": 0.295, "the_bulk's_density_of_states": 0.27, "work_function_eV": 5.15, "excess_energy_eV_per_atom": 0.378, "excess_energy_per_nominal_surface_J_m2": 1.07}, "PBEsol": {"lengths_scaled_by": 0.9891, "ballistic_conductance_along": {"[011]": {"in_quanta_of_2e2_over_h_per_nm_of_width": 7.86, "per_area_of_the_cross_section_per_fOhm_m2": 0.994, "the_bulk's_per_fOhm_m2": 0.918, "over_the_bulk's": 1.08, "quanta_with_the_chemical_potential_shifted_by_eV": {"-0.2": 7.49, "-0.1": 7.68, "+0.1": 7.97, "+0.2": 8.19}, "conductivity_over_the_bulk's_if_all_states_had_one_lifetime": 1.1}, "[001]": {"in_quanta_of_2e2_over_h_per_nm_of_width": 7.85, "per_area_of_the_cross_section_per_fOhm_m2": 0.993, "the_bulk's_per_fOhm_m2": 0.883, "over_the_bulk's": 1.12, "quanta_with_the_chemical_potential_shifted_by_eV": {"-0.2": 7.5, "-0.1": 7.68, "+0.1": 7.91, "+0.2": 8.1}, "conductivity_over_the_bulk's_if_all_states_had_one_lifetime": 1.1}}, "density_of_states_at_the_chemical_potential_per_eV_and_atom_of_the_conductor": 0.31, "the_bulk's_density_of_states": 0.284, "work_function_eV": 5.27, "excess_energy_eV_per_atom": 0.417, "excess_energy_per_nominal_surface_J_m2": 1.2}, "RPBE": {"lengths_scaled_by": 1.0173, "ballistic_conductance_along": {"[011]": {"in_quanta_of_2e2_over_h_per_nm_of_width": 7.44, "per_area_of_the_cross_section_per_fOhm_m2": 0.915, "the_bulk's_per_fOhm_m2": 0.873, "over_the_bulk's": 1.05, "quanta_with_the_chemical_potential_shifted_by_eV": {"-0.2": 7.15, "-0.1": 7.35, "+0.1": 7.58, "+0.2": 7.82}, "conductivity_over_the_bulk's_if_all_states_had_one_lifetime": 1.08}, "[001]": {"in_quanta_of_2e2_over_h_per_nm_of_width": 7.51, "per_area_of_the_cross_section_per_fOhm_m2": 0.924, "the_bulk's_per_fOhm_m2": 0.839, "over_the_bulk's": 1.1, "quanta_with_the_chemical_potential_shifted_by_eV": {"-0.2": 7.25, "-0.1": 7.45, "+0.1": 7.65, "+0.2": 7.92}, "conductivity_over_the_bulk's_if_all_states_had_one_lifetime": 1.08}}, "density_of_states_at_the_chemical_potential_per_eV_and_atom_of_the_conductor": 0.319, "the_bulk's_density_of_states": 0.295, "work_function_eV": 4.95, "excess_energy_eV_per_atom": 0.248, "excess_energy_per_nominal_surface_J_m2": 0.68}, "PBEsol+SOC": {"lengths_scaled_by": 0.9891, "ballistic_conductance_along": {"[011]": {"in_quanta_of_2e2_over_h_per_nm_of_width": 7.93, "per_area_of_the_cross_section_per_fOhm_m2": 1.0, "the_bulk's_per_fOhm_m2": 0.917, "over_the_bulk's": 1.09, "quanta_with_the_chemical_potential_shifted_by_eV": {"-0.2": 7.5, "-0.1": 7.68, "+0.1": 7.93, "+0.2": 7.86}, "conductivity_over_the_bulk's_if_all_states_had_one_lifetime": 1.08}, "[001]": {"in_quanta_of_2e2_over_h_per_nm_of_width": 7.8, "per_area_of_the_cross_section_per_fOhm_m2": 0.987, "the_bulk's_per_fOhm_m2": 0.883, "over_the_bulk's": 1.12, "quanta_with_the_chemical_potential_shifted_by_eV": {"-0.2": 7.45, "-0.1": 7.59, "+0.1": 7.71, "+0.2": 7.59}, "conductivity_over_the_bulk's_if_all_states_had_one_lifetime": 1.08}}, "density_of_states_at_the_chemical_potential_per_eV_and_atom_of_the_conductor": 0.339, "the_bulk's_density_of_states": 0.3}}, "agreement_on_the_conductance_per_area": {"[011]": {"range_across_methods_as_percent_of_their_mean": 9, "it_is": "above the bulk's in every method"}, "[001]": {"range_across_methods_as_percent_of_their_mean": 7, "it_is": "above the bulk's in every method"}}, "inside_the_film": {"about": "In r²SCAN. The shares of the conductance along [011] weigh each state by its projections on the atoms' spheres, which favour d orbitals.", "layers": 3, "spacings_of_the_top_layers_in_the_bulk_and_here_A": [[2.064, 2.024], [2.064, 2.024]], "percent_of_the_conductance_by_layer_from_the_top": [["Au", 33.2], ["Au", 33.5], ["Au", 33.2]]}, "structure_in_r²SCAN": {"repeat_A": [[2.9184, 0.0, 0.0], [0.0, 2.9184, 0.0]], "currents'_directions": {"[011]": [1.0, 0.0, 0.0], "[001]": [0.707, 0.707, 0.0]}, "atoms_A": [["Au", 0.0, 0.0, 7.526], ["Au", 1.459, 1.459, 9.55], ["Au", 0.0, 0.0, 11.574]]}, "run_times": ["r²SCAN relaxation of a bulk crystal, in VASP, 2 runs (1 atoms): 11 to 29 s each on 16 vCPUs (AMD EPYC, Intel Xeon).", "r²SCAN bands of a bulk crystal, in VASP (1 atoms): 140 s on 16 vCPUs (AMD EPYC).", "PBEsol relaxation of a bulk crystal, in VASP, 2 runs (1 atoms): 5 to 12 s each on 16 vCPUs (AMD EPYC).", "PBEsol bands of a bulk crystal, in VASP (1 atoms): 50 s on 16 vCPUs (AMD EPYC).", "RPBE relaxation of a bulk crystal, in VASP, 2 runs (1 atoms): 8 to 11 s each on 16 vCPUs (AMD EPYC).", "RPBE bands of a bulk crystal, in VASP (1 atoms): 76 s on 16 vCPUs (Intel Xeon).", "PBEsol bands with spin–orbit coupling of a bulk crystal, in VASP (1 atoms): 169 s on 16 vCPUs (Intel Xeon).", "PBEsol relaxation of a film, in VASP, 2 runs (3 atoms): 33 to 77 s each on 16 vCPUs (Intel Xeon).", "r²SCAN relaxation of a film, in VASP (3 atoms): 63 s on 16 vCPUs (Intel Xeon).", "r²SCAN single point of a film, in VASP, 2 runs (3 atoms): 53 to 84 s each on 16 vCPUs (AMD EPYC).", "r²SCAN bands of a film, in VASP (3 atoms): 350 s on 16 vCPUs (Intel Xeon).", "r²SCAN single point of a bulk crystal, in VASP (1 atoms): 230 s on 16 vCPUs (AMD EPYC).", "PBEsol bands of a film, in VASP (3 atoms): 158 s on 16 vCPUs (AMD EPYC).", "PBEsol single point of a bulk crystal, in VASP (1 atoms): 32 s on 16 vCPUs (Intel Xeon).", "RPBE bands of a film, in VASP (3 atoms): 242 s on 16 vCPUs (AMD EPYC).", "RPBE single point of a bulk crystal, in VASP (1 atoms): 64 s on 16 vCPUs (Intel Xeon).", "PBEsol bands with spin–orbit coupling of a film, in VASP (3 atoms): 391 s on 16 vCPUs (AMD EPYC)."]}